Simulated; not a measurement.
{"formula": "Ca3BN3", "space_group": "P4/mmm", "property": "quasiparticle band gap", "method": {"name": "G₀W₀ from r²SCAN, without phonons or spin–orbit coupling", "program": "dft", "known_error": "In our tests on 44 semiconductors without heavy atoms, none an oxide, G₀W₀ from r²SCAN missed the measured band gap by 0.15 eV on average, and was more often too wide."}, "notes": ["The DFT code gives the quasiparticle levels, and our own scripts extrapolate them in plane waves and k-points and interpolate them onto a denser mesh of k-points."], "caution": "Some of these results are doubtful; see the notes after them.", "structure": {"cell": {"a": 3.548, "c": 8.108}, "sites": [["Ca", "1a", 0, 0, 0], ["Ca", "2h", 0.5, 0.5, 0.2771], ["B", "1b", 0, 0, 0.5], ["N", "1c", 0.5, 0.5, 0], ["N", "2g", 0, 0, 0.334]], "relaxed_in": "r²SCAN", "starting_structure": "a measured one from the Crystallography Open Database"}, "values": {"band_gap_eV": 1.72, "gap_type": "indirect, but nearly direct", "valence_top_at": "Z", "conduction_bottom_at": "Γ", "least_direct_gap_eV": 1.73, "least_direct_gap_at": "Γ", "numerical_error_eV": 0.06, "quasiparticle_weight_at_valence_top": 0.74, "quasiparticle_weight_at_conduction_bottom": 0.81, "gap_between_the_same_states_in_r²SCAN_eV": 0.88, "gap_between_the_same_states_with_bare_exchange_eV": 7.7}, "ground_state": {"method": "r²SCAN", "program": "dft", "energy_above_hull_meV_per_atom": 0, "band_gap_eV": 0.88, "magnetic_order": "none"}, "notes_on_the_results": {"notes": ["Other k-points, in another valley or along a flat band, lie so near an edge in energy that whether the gap is direct is too close to tell. Taken at face value, the valence band is 0.01 eV lower at Γ than at Z.", "On 128 k-points, with the screening and the empty bands cut off at 100 eV, G₀W₀'s gap is an unconverged 1.40 eV. Extrapolating the mesh, from 64 and 128 points, changes that by 0.00 eV. Extrapolating the basis, by runs with harder PAW files and cutoffs of up to 260 eV on a coarser mesh, and by a remainder that is fitted to higher cutoffs in small cells, changes it by +0.32 eV. The numerical error is about ±0.06 eV, mostly from the basis."]}, "run_times": {"this_property": ["G₀W₀@r²SCAN quasiparticle energies with their ground state, 6 runs (7 atoms): from 15 s (16 k-points, 256 bands, 100 eV screening cutoff) to 62 s (16 k-points, 995 bands, 260 eV screening cutoff) on 4 vCPUs (Intel Xeon), summing to 3.5 min.", "r²SCAN single point with band energies (7 atoms, 216 k-points, bands at 15 k-points): 11 s on 4 vCPUs (Intel Xeon).", "Together these used 15 vCPU-minutes."]}}